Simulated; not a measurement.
{"formula": "FeSi2", "space_group": "Cmce", "property": "point defect", "of": {"defect": "C on Si's site", "site": ["Si", "16g", 0.1267, 0.0444, 0.727]}, "method": {"name": "HSE06 supercell at one k-point, with the atoms relaxed from where r²SCAN left them after a search in PBEsol, and corrected for its size, with r²SCAN's changes of energy in a larger supercell of 144 atoms", "program": "VASP 6.6.1, with our DFT code for the band gap and the permittivities, and pydefect 0.10.1 for the correction", "known_error": "This sort of defect wasn't checked systematically, but donors' levels deeper than 0.1 eV were 0.3 eV from measured ones on average, and anion vacancies' 0.5 eV; those tests had no larger supercell and no relaxation in the hybrid."}, "notes": ["An electron that might trap itself beside it wasn't sought. Only the nearest neighbours are listed, so longer bonds may be left out. An element's sites are numbered in the order in which the structure lists them.", "HSE06 may make the gap of a non-magnetic compound of Fe far too wide, as it does pyrite's by over 1 eV, so levels may lie nearer one edge or both than is given.", "The remaining notes are on the crystal's structure and ground state.", "In an intermetallic compound, boride, carbide or silicide of a transition metal, the gap in r²SCAN can be too wide as well as too narrow."], "caution": "Some of these results are doubtful; see the notes after them.", "structure": {"cell": {"a": 9.815, "b": 7.704, "c": 7.755}, "sites": [["Fe", "8d", 0.2168, 0, 0], ["Fe", "8f", 0, 0.1932, 0.1878], ["Si", "16g", 0.1267, 0.0444, 0.727], ["Si", "16g", 0.1282, 0.2265, 0.4506]], "relaxed_in": "r²SCAN", "starting_structure": "a measured one from the Crystallography Open Database"}, "values": {"host_band_gap_eV": 1.62}, "ground_state": {"method": "r²SCAN", "program": "our DFT code", "energy_above_hull_meV_per_atom": 0, "magnetic_order": "none"}, "notes_on_the_results": {"notes": ["Charges from +2 to −2 were calculated, in a supercell of 72 atoms whose images lie 9.8 Å apart. There, at one mean-value k-point, away from Γ, VASP relaxed 85 defect structures with PBEsol, and then, with r²SCAN, the best at each charge that the defect held. A relaxation stops, often at its first step in the second functional, once it is predicted to gain under 4 meV more in the first or 8 meV in the second, and that gain is counted. One that runs out of steps may have up to 50 meV left. The size correction (after Kumagai and Oba) uses a static permittivity of 38 to 40 by axis. Each of two sites of Si had its own search through the charges. The numbers here are for the site Si1, on which the defect costs least in r²SCAN, to within 0.1 eV, in mid-gap.", "VASP then relaxed the perfect cell and five of the defect's structures in HSE06, on the same lattice. The perfect cell's atoms moved by up to 0.02 Å, which gained 0.04 eV, and the defect's structures were given the same moves beforehand. The valence-band top is the perfect cell's highest level, moved by r²SCAN's step from its k-point to the true top. The gap of 1.62 eV is HSE06's by our DFT code on r²SCAN's structure, plus the 0.02 eV by which relaxing widened it at the cell's k-point.", "At a charge of 0 it was run only without spin, between two states that have spin. So a lower state there may have been missed, and the level that skips it isn't settled.", "A charge of −2 isn't counted, since its last carriers may belong to the host, and stay near the defect only in so small a cell. But it may be a real state of the defect.", "A carrier that is widely spread in r²SCAN isn't shown to be localised in the hybrid. In so small a cell its exchange with itself and the size correction then make its level too deep, so that isn't settled.", "With r²SCAN, VASP also relaxed the states that are stable or nearly so in a larger supercell, of 144 atoms whose images lie 12.5 Å apart, and corrected them likewise. That changed their energies by +0.08 eV at +2, +0.05 eV at +1, +0.03 eV at 0, +0.01 eV at −1 and −0.03 eV at −2. HSE06 wasn't run in that cell, and its energies at those charges are given the same changes. A still larger cell might move a level by up to as much again, either way.", "As the Fermi level rises through the gap, the defect's charge seems to go from +1 to −1, then −2. (+1/−1) isn't settled, and came out 0.82 eV above the valence-band top and 0.80 eV below the conduction-band bottom. It takes more than one electron at once, but there the charge 0 lies 0.02 eV higher, so near that a negative U isn't shown. (−1/−2) isn't settled, and came out 1.56 eV above the valence-band top and 0.05 eV below the conduction-band bottom.", "Counting from the valence-band top, the study from r²SCAN's energies, in HSE06's gap of 1.60 eV on r²SCAN's structure, has (+1/0) at 0.39 eV; (0/−1) at 1.44 eV.", "At a charge of −1, with one unpaired electron and 52% of the atoms' spin on six Fe, it has 3 Fe at 1.91 to 2.05 Å and 2 Si at 2.02 to 2.11 Å, where Si had 4 Fe at 2.31 to 2.40 Å and 5 Si at 2.44 to 2.57 Å (of which 1 Fe is now 3.48 Å away and 3 Si are now 2.94 to 3.00 Å away), and lies 0.9 Å off the site. At a charge of +1, with one unpaired electron, it has 3 Fe at 1.93 to 2.03 Å and 2 Si at 2.05 to 2.12 Å, where Si had 4 Fe at 2.31 to 2.40 Å and 5 Si at 2.44 to 2.57 Å (of which 1 Fe is now 3.47 Å away and 3 Si are now 2.93 to 3.02 Å away), and lies 0.9 Å off the site. At a charge of −2, it has 3 Fe at 1.85 to 2.06 Å and 2 Si at 2.02 to 2.11 Å, where Si had 4 Fe at 2.31 to 2.40 Å and 5 Si at 2.44 to 2.57 Å (of which 1 Fe is now 3.47 Å away and 3 Si are now 2.91 to 3.00 Å away), and lies 0.9 Å off the site.", "The defect's own relaxation in HSE06 gained 0.05 eV at +2, 0.02 eV at +1, 0.01 eV at 0, 0.03 eV at −1 and 0.08 eV at −2.", "The following capture's numbers are only for information, and aren't settled, since one of its two states isn't counted as stable. At a charge of 0 the defect can capture an electron from the conduction-band bottom, which frees 0.81 eV. The atoms then move, by 1.0 amu^½ Å in mass-weighted distance, and give 0.33 eV to phonons, so the emission peaks at 0.48 eV. Of that relaxation, 0.05 eV is the correction for the cell's size, mostly for the ions' polarisation beyond it. The motion and its forces are only those within the cell. By the forces that set off that motion, the phonons' mean energy is 26 meV, and so the Huang–Rhys factor is 13. That makes the band 0.22 eV wide at half its height in the cold, and 0.32 eV at 300 K. The two states' parabolas cross 0.18 eV up, which is the classical barrier to capture without light. Any error in HSE06's gap passes into these energies. This capture is at the level (0/−1), 0.80 eV above the valence-band top and 0.81 eV below the conduction-band bottom. That isn't among the levels above, since the state at a charge of 0 misses being stable by 0.02 eV where it comes nearest. In that state, it has 3 Fe at 1.92 to 2.03 Å and 2 Si at 2.05 to 2.13 Å, where Si had 4 Fe at 2.31 to 2.40 Å and 5 Si at 2.44 to 2.57 Å (of which 1 Fe is now 3.43 Å away and 3 Si are now 2.90 to 2.98 Å away), and lies 0.9 Å off the site.", "At a charge of +1 and −1 the host's own atoms have taken moments in the hybrid, which the runs without spin lack. That can make it far too stable, so these levels and energies can't be trusted. This method has missed carriers that trap themselves on low-spin Co in its oxides, so it may miss one on Fe here, and a level near a band edge may in truth be deeper. That near the conduction-band bottom, and at so high a charge, (−1/−2) may not lie in the gap at all, given the error of the correction for the cell's size.", "The levels on the other site are only for information, and are from r²SCAN's energies in the first supercell, counted from HSE06's valence-band top. On Si2 it costs 0.46 eV more in mid-gap, and has (+2/+1) at 0.21 eV; (+1/0) at 0.60 eV; (0/−1) at 1.01 eV; (−1/−2) at 1.23 eV."]}, "run_times": {"this_property": ["Our DFT code, r²SCAN single point (24 atoms, 36 k-points): 13 s on 4 vCPUs (AMD EPYC).", "Our DFT code, HSE06 single point with band energies (24 atoms, 64 k-points, bands at 4 k-points): 3.9 min on 16 vCPUs (AMD EPYC).", "Our DFT code, r²SCAN single point with band energies (24 atoms, 64 k-points, bands at 4 k-points): 18 s on 4 vCPUs (AMD EPYC).", "Our DFT code, r²SCAN DFPT Γ-point phonons, permittivity and Born charges with their ground state (24 atoms, 72 k-points, further k-points of its own for the field's response): 91 s on 16 vCPUs (AMD EPYC).", "pydefect, finite-size charge corrections, 123 runs: 2 to 4 s each on 4 vCPUs, summing to 4.9 min.", "Its runs, timed or not, include those on the perfect crystal, and the semilocal search for the defect's structures."]}}